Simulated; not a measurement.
{"formula": "CaC2", "space_group": "I4/mmm", "property": "the cohesive energy", "method": {"name": "diffusion Monte Carlo on cohesion, starting from the crystal as relaxed in r²SCAN", "program": "QMCPACK 4.4.0; Quantum ESPRESSO 7.5", "as_run": ["QMCPACK calculated the energy by diffusion Monte Carlo, with the nodes of LDA's orbitals, for the structure that r²SCAN relaxed, and moved no atom."], "by_quantity": ["cohesive energy: diffusion Monte Carlo"], "in_general": "Fixed-node diffusion Monte Carlo on LDA's orbitals with ccECP pseudopotentials, extrapolated from two supercells and two time steps, without vibrations or spin–orbit coupling. In our tests this set-up missed twelve simple crystals' measurements without zero-point energy (Goldzak et al., 2022) by 0.05 eV per atom on average and 0.12 at most. r²SCAN's average was 0.06. This set-up missed some compounds of Ti or later groups' metals by up to 0.8. Quantum ESPRESSO gives the crystal's orbitals and size corrections, and QMCPACK its energy. The free atoms are QMCPACK's on PySCF's orbitals, or PySCF's alone for H, Li, Be, Na and Mg. Our own scripts extrapolate the energies.", "caveats": ["The error is that of the walks' statistics and of the extrapolation from two supercells to an endless crystal, with an allowance for the fixed nodes and the pseudopotentials. That allowance, 0.06 eV per atom, mostly cancels between two forms of one formula. But a run scatters by about 0.02, or about its statistical error where that is larger, and such scatter doesn't cancel."]}, "notes": ["QMCPACK calculated the energy by diffusion Monte Carlo, with the nodes of LDA's orbitals, for the structure that r²SCAN relaxed, and moved no atom.", "The error is that of the walks' statistics and of the extrapolation from two supercells to an endless crystal, with an allowance for the fixed nodes and the pseudopotentials. That allowance, 0.06 eV per atom, mostly cancels between two forms of one formula. But a run scatters by about 0.02, or about its statistical error where that is larger, and such scatter doesn't cancel. The statistical error is a chosen aim, which longer walks would lower."], "structure": {"cell": {"a": 3.866, "c": 6.393}, "sites": [["Ca", "2a", 0, 0, 0], ["C", "4e", 0, 0, 0.4021]], "relaxed_in": "r²SCAN", "starting_structure": "a calculated one from the Materials Project"}, "values": {"cohesive_energy_by_diffusion_Monte_Carlo_in_eV_per_atom": 5.86, "correction_by_diffusion_Monte_Carlo_to_the_cohesive_energy_in_eV_per_atom": -0.05}, "notes_on_the_results": {"notes": ["Cohesive energy by diffusion Monte Carlo: 5.86 ± 0.07 eV per atom, from free atoms with the same pseudopotentials, without zero-point motion.", "r²SCAN itself gives 5.91 eV per atom, so the correction by diffusion Monte Carlo is −0.05 ± 0.07.", "The walks were in supercells of 12 and 48 atoms at a time step of 0.025 Ha⁻¹, and in the smaller at 0.05 too. Their cohesive energies were first corrected in LDA, by +0.229 and −0.003 eV per atom for their k-points, and by −0.543 and −0.136 for their size, after Kwee, Zhang and Krakauer (2008). The extrapolation to an endless crystal then changes the larger's by +0.022, and that to no time step by −0.013. The walks' statistics alone give an error of 0.019."], "on_the_method": {"uncertainty_of_the_calculation": {"cohesive energy": "0.07 eV per atom"}}}, "run_times": {"this_calculation": ["Quantum ESPRESSO, LDA ground states without and with the KZK finite-size correction (3 atoms, 6×6×6 k-mesh, 350 Ry cutoff): 18 s on 16 vCPUs (Intel Xeon)."]}}